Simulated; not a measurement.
{"what": "The least recoil energy that knocks O off a surface, as in sputtering and in the ion step of plasma atomic layer etching", "surface": "bare TiN(100), then modified (added O: 2 in the cell, or 2.8 per nm²)", "kick": "It's given to the O atom, along the outward normal.", "series": "Other records change the material, its ending, the modifier, its coverage, the kicked atoms or the angle.", "method": "Born–Oppenheimer molecular dynamics in plane-wave PAW DFT, with r²SCAN in VASP, a cutoff of 400 eV and no dipole correction. It has a shifted 2×2 mesh, Gaussian smearing of 0.2 eV, whose free energy it follows, and the PAW files N, O and Ti_pv.", "search": "The kicked atoms are given one common velocity, and the rest start still, at 0 K. Velocity Verlet moves them on VASP's forces, with no thermostat and a time step that keeps each move under about 0.1 Å. As bonds stretch, the electrons are solved again from spin-polarised starts, and a lower state is taken. A trial near the threshold then goes back to about where that state became the lower. The energy that it still gains is added to the outward motion of the kicked atoms and their ligands. A trial ends once the leading atom has turned back, or has come clear, with whatever it carries, by 2.5 Å more than the covalent radii's sum and at least 4 Å, or by 0.8 Å less once it's over the whole slab and pulled by under 0.2 eV/Å. One that does neither in 1.6 ps or 700 steps, or that nears the slab's next image, counts as not leaving. One that is clear counts as leaving if it has energy to spare. That is its kinetic energy along the normal, less the binding that remains and the numerical drift of the total energy, of which a hot molecule, or one with atoms that weren't kicked, is charged only its rise's share. The binding comes from the slab and the fragment calculated apart, each neutral and as it stands. Kicks are tried until one that takes it off and one that doesn't lie within 6%. That assumes that a stronger kick never does less, which can fail where the atom runs into others or can take them with it. Where that seemed likely, a weaker kick was tried too.", "limits": "This is one site and one direction, and counts only the first flight. What leaves is taken to be neutral, and the electrons stay in their lowest state that was found. Their total spin is free to change, which a real flight may be too quick for, and would then cost more. There are no vibrations, which would spread the threshold, and no spin–orbit coupling, which would lower it for a heavy open-shell atom. It isn't the ion energy at which sputtering begins, since an ion passes on only part of its energy, and that has to be turned outwards.", "check_against_measurements": "Three thresholds in r²SCAN were checked against electron-beam damage. A threshold's largest part is the energy to free an atom, which was checked by 24 elements' cohesive energies, without zero-point or spin–orbit terms. In r²SCAN those are a mean of 0.36 eV (6%) off, and the differences between elements 0.51 eV (25%), of which 94% have the right sign. The three thresholds meet the marks that were set beforehand, and those differences miss theirs, of 20%. Neither check has a surface of this sort, so it's unchecked.", "slab": "Ti₃₂N₃₂O₂, over 71 Å². The slab was cut from the bulk crystal, with 4 atomic layers. The lowest 2 are held at the bulk's places. The modified layer is the lowest, in r²SCAN+rVV10 in our DFT code, of those that learned potentials proposed after 5,743 trial structures. A plasma leaves a layer that is less ordered, and often thicker. Its lattice is r²SCAN+rVV10's, from our DFT code. Its free atoms were relaxed in r²SCAN in VASP, to a largest force of 0.03 eV/Å.", "threshold_in_r²SCAN": {"eV": 7.93, "between_eV": [7.618, 8.037], "found": "where the spare energy vanishes, by interpolation", "the_O_leaves_just_above_it_as": "O", "ratio_to_the_frozen_removal_energy": 1.11}, "the_kicked_atoms": {"about": "In r²SCAN, before the kick. Bonds are judged by distance, up to 1.25 times the covalent radii's sum, but none is counted between a compound's cations, and only one for an H on a non-metal. Bader's charges scatter by about 0.1 e between like atoms.", "kicked_mass_Da": 16.0, "depth_of_the_O_under_the_highest_atom_Å": 0.0, "bonds_to_the_rest_Å": {"O–Ti": [1.65]}, "Bader_charges_e": {"the_kicked_O": -0.91, "mean_of_the_atoms_that_hold_it": {"Ti": 1.93}}}, "frozen_removal_energy": {"about": "The energy to take the kicked atoms far away with every atom frozen, theirs and the slab's, as single points on the r²SCAN structure. The slab and the free atoms are each neutral, and each the lowest that a few starting spins led to. The other methods start from r²SCAN's electronic states, and only rVV10 has long-range dispersion. Nothing relaxes, so it's more than a desorption energy.", "eV": {"r²SCAN": 7.13, "r²SCAN+rVV10": 7.17, "PBEsol": 7.71, "RPBE": 7.02}, "the_methods": "agree that it costs energy", "spread_eV": 0.68, "spread_%_of_r²SCAN's": 9.6, "moments_in_r²SCAN_μB": {"free O": 2, "the slab that is left": 1.54}, "note": "The slab that is left has 1.4 μB in PBEsol and 1.4 μB in RPBE."}, "trials_in_r²SCAN": [{"kick_eV": 7.618, "outcome": "O comes clear, but would fall back", "after_fs": 102, "steps_calculated": 45, "highest_rise_Å": 2.74, "kinetic_energy_along_the_normal_eV": 0.03, "binding_that_remains_eV": 0.42, "spare_eV": -0.38, "drift_of_the_total_energy_%_of_the_kick": -0.1}, {"kick_eV": 8.037, "outcome": "O leaves", "after_fs": 61, "steps_calculated": 32, "highest_rise_Å": 2.78, "kinetic_energy_along_the_normal_eV": 0.64, "binding_that_remains_eV": 0.47, "spare_eV": 0.12, "gained_by_changes_of_spin_state_eV": 0.37, "drift_of_the_total_energy_%_of_the_kick": 0.6}, {"kick_eV": 10.28, "outcome": "O leaves", "after_fs": 37, "steps_calculated": 31, "highest_rise_Å": 2.76, "kinetic_energy_along_the_normal_eV": 3.19, "binding_that_remains_eV": 0.42, "spare_eV": 2.71, "gained_by_changes_of_spin_state_eV": 0.34, "drift_of_the_total_energy_%_of_the_kick": 0.6}], "least_energy_of_a_particle_that_could_give_the_kick": {"about": "By the kinematics of one elastic head-on collision, from the r²SCAN threshold. They hold only for one direct hit from behind the atom, as by an electron that has crossed a thin foil, and aren't thresholds for a plasma's ions.", "an_ion_eV": {"He": 12.4, "Ne": 8.04, "Ar": 9.71, "Kr": 14.7, "Xe": 20.5}, "an_electron_keV": 54.9}, "tests_of_the_method": {"The frozen removal energy in r²SCAN on a shifted 4×4 mesh": {"eV": 7.17, "difference_eV": 0.04, "difference_%": 0.5}}, "structure": {"about": "In Å, with atoms counted from 0.", "cell": [[8.449, 0.0, 0.0], [0.0, 8.449, 0.0], [0.0, 0.0, 22.5]], "symbols": ["Ti", "Ti", "Ti", "Ti", "Ti", "Ti", "Ti", "Ti", "N", "N", "N", "N", "N", "N", "N", "N", "Ti", "Ti", "Ti", "Ti", "Ti", "Ti", "Ti", "Ti", "N", "N", "N", "N", "N", "N", "N", "N", "Ti", "Ti", "Ti", "Ti", "Ti", "Ti", "Ti", "Ti", "N", "N", "N", "N", "N", "N", "N", "N", "Ti", "Ti", "Ti", "Ti", "Ti", "Ti", "Ti", "Ti", "N", "N", "N", "N", "N", "N", "N", "N", "O", "O"], "positions": [[2.112, 4.224, 2.0], [4.224, 6.336, 2.0], [2.112, 0.0, 2.0], [4.224, 2.112, 2.0], [6.336, 4.224, 2.0], [0.0, 6.336, 2.0], [6.336, 0.0, 2.0], [0.0, 2.112, 2.0], [4.224, 4.224, 2.0], [6.336, 6.336, 2.0], [4.224, 0.0, 2.0], [6.336, 2.112, 2.0], [0.0, 4.224, 2.0], [2.112, 6.336, 2.0], [0.0, 0.0, 2.0], [2.112, 2.112, 2.0], [4.224, 4.224, 4.112], [6.336, 6.336, 4.112], [4.224, 0.0, 4.112], [6.336, 2.112, 4.112], [0.0, 4.224, 4.112], [2.112, 6.336, 4.112], [0.0, 0.0, 4.112], [2.112, 2.112, 4.112], [6.336, 4.224, 4.112], [0.0, 6.336, 4.112], [6.336, 0.0, 4.112], [0.0, 2.112, 4.112], [2.112, 4.224, 4.112], [4.224, 6.336, 4.112], [2.112, 0.0, 4.112], [4.224, 2.112, 4.112], [6.392, 4.224, 6.282], [0.0, 6.282, 6.282], [6.282, 0.0, 6.282], [0.0, 2.167, 6.282], [2.057, 4.225, 6.282], [4.224, 6.392, 6.282], [2.167, 0.0, 6.282], [4.224, 2.058, 6.282], [0.0, 4.225, 6.24], [2.112, 6.337, 6.26], [0.0, 0.0, 6.3], [2.112, 2.112, 6.26], [4.224, 4.225, 6.3], [6.337, 6.337, 6.26], [4.225, 0.0, 6.24], [6.337, 2.112, 6.259], [-0.001, 4.223, 8.911], [2.112, 6.336, 8.297], [0.0, 0.0, 8.292], [2.113, 2.112, 8.297], [4.224, 4.225, 8.292], [6.337, 6.337, 8.297], [4.223, -0.002, 8.911], [6.336, 2.112, 8.297], [2.134, 4.224, 8.395], [4.224, 6.314, 8.394], [2.09, 0.0, 8.394], [4.224, 2.134, 8.395], [6.314, 4.224, 8.394], [0.0, 6.358, 8.395], [6.358, 0.0, 8.395], [0.0, 2.09, 8.394], [-0.004, 4.22, 10.56], [4.22, 8.445, 10.56]], "held_atoms": [0, 1, 2, 3, 4, 5, 6, 7, 8, 9, 10, 11, 12, 13, 14, 15, 16, 17, 18, 19, 20, 21, 22, 23, 24, 25, 26, 27, 28, 29, 30, 31], "kicked_atoms": [64], "direction_of_the_kick": [0, 0, 1], "moves_of_over_0.2_Å_by_the_end_of_the_trial_at_8.037_eV": {"Ti 48": [0.0, 0.0, 0.32], "N 56": [-0.02, 0.0, 0.21], "N 60": [0.03, 0.0, 0.21], "N 61": [0.0, -0.02, 0.21], "N 63": [0.0, 0.02, 0.21], "O 64": [0.01, 0.0, 2.78]}}, "run_times": ["r²SCAN relaxation in VASP (66 atoms): 907 s on 32 vCPUs (Intel Xeon).", "single point in VASP (r²SCAN), 7 runs (65 to 66 atoms): 253 to 1,139 s each on 32 vCPUs (AMD EPYC, Intel Xeon).", "single points of a free atom or molecule in VASP, in several spin states (r²SCAN) (1 atoms): 37 s on 16 vCPUs (AMD EPYC).", "a leg of a r²SCAN trajectory in VASP, 9 runs (66 atoms): 968 to 6,423 s each on 32 vCPUs (AMD EPYC, Intel Xeon).", "single points in VASP (r²SCAN, r²SCAN+rVV10, PBEsol, RPBE), 2 runs (65 to 66 atoms): 357 to 1,165 s each on 32 vCPUs (AMD EPYC).", "single points of a free atom or molecule in VASP, in several spin states (r²SCAN, r²SCAN+rVV10, PBEsol, RPBE) (1 atoms): 45 s on 16 vCPUs (AMD EPYC).", "r²SCAN single point in VASP, with Bader's charges by critic2 (66 atoms): 194 s on 32 vCPUs (AMD EPYC)."]}